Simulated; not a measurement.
{"formula": "Nb6FeAl", "space_group": "Pm-3", "property": "relaxed structure and formation energy", "method": {"name": "r²SCAN", "program": "dft", "known_error": "On magnetic metals in our tests, it missed measured formation enthalpies by 0.08 eV per atom and volumes by 2% on average. Its competing phases and elements may have used one too. Put on one zero, their energies agreed within 0.13 meV per atom in nine of ten, but about one magnetic run in fifty ended in another state."}, "notes": ["A learned potential took the relaxation's first steps, and DFT finished it. No distortion of lower symmetry was looked for, except any that an order of spins or orbitals brings, so the crystal may be unstable against one.", "The hull is built from a list of measured and predicted phases of these elements, in the same method. Most of those were relaxed by a learned potential and then loosely by DFT, which in a few left the potential's cell as it was.", "In our tests the cohesive energies of 22 transition metals missed by 0.4 eV per atom on average, and a compound carries its elements' errors in proportion.", "The states at the Fermi level are averaged over about 0.1 eV.", "The formation energy is relative to bcc Nb, ferromagnetic bcc Fe and fcc Al.", "Our list of phases has no other structure of this formula, so none was compared.", "r²SCAN puts the magnetic metals Cr, Fe and Co too low in energy beside many of their compounds, so one that has been made can seem unstable, most of all where that element is among its competing phases. In our tests, the formation energies of CoSb, Co₂P, Zr₂Co, HfCo₂, FeGe, FeSi and Cr₃Si lay about 0.1 to 0.2 eV per atom above measured ones, but those of Pt's alloys with Cr or Fe (CrPt₃, FePt, FePt₃ and Fe₃Pt) lay about as far below.", "r²SCAN can give a metal moments that are too large, or that the real one lacks, and can choose the wrong order."], "structure": {"cell": {"a": 5.14}, "sites": [["Nb", "6f", 0.2437, 0, 0.5], ["Fe", "1a", 0, 0, 0], ["Al", "1b", 0.5, 0.5, 0.5]], "relaxed_in": "r²SCAN", "before_relaxation": {"source": "a calculated one from the Alexandria database", "space_group": "Pm-3", "cell": {"a": 5.148}, "sites": [["Nb", "6f", 0.2449, 0, 0.5], ["Fe", "1a", 0, 0, 0], ["Al", "1b", 0.5, 0.5, 0.5]]}}, "values": {"formation_energy_eV_per_atom": -0.112, "energy_above_hull_meV_per_atom": 27, "cohesive_energy_eV_per_atom": 5.97, "band_gap_eV": 0.0, "states_at_fermi_level_per_eV_per_atom": 0.76, "unenhanced_sommerfeld_coefficient_mJ_per_K2_per_mol_of_atoms": 1.8, "density_g_per_cm3": 7.83, "volume_Å3_per_atom": 16.98, "magnetic_order": "antiferromagnetic", "kind_of_order_is_decided_in_this_method": true, "net_moment_μB_per_formula_unit": 0.0, "dimensions_of_bonding": 3, "is_polar": false, "nearest_neighbours_Å": {"Nb–Nb": 2.51, "Nb–Fe": 2.86, "Nb–Al": 2.89}, "neighbours": {"Nb": "10 Nb (1 at 2.51, 1 at 2.63 and 8 at 3.15 Å), 2 Fe at 2.86 Å and 2 Al at 2.89 Å", "Fe": "12 Nb at 2.86 Å [icosahedron]", "Al": "12 Nb at 2.89 Å [icosahedron]"}, "lowest_mixture_of_other_formulas": [{"formula": "Nb", "share_of_atoms": 0.393}, {"formula": "Nb2Al", "space_group": "P4_2/mnm", "share_of_atoms": 0.375, "formation_energy_eV_per_atom": -0.349, "structure_is_from": "the Materials Project"}, {"formula": "Nb6Fe7", "space_group": "R-3m", "share_of_atoms": 0.232, "formation_energy_eV_per_atom": -0.033, "structure_is_from": "the Materials Project"}], "energy_above_that_mixture_meV_per_atom": 27}, "notes_on_the_results": {"notes": ["The relaxed crystal is itself among the listed phases, one from Alexandria."]}, "run_times": {"relaxation_and_ground_state": ["The learned potential PET-OMat, first guess at the structure, which DFT may not use (8 atoms): 10 s on 4 vCPUs (AMD EPYC).", "r²SCAN single point, 6 runs: from 8 s (8 atoms, 432 k-points, light settings) to 23 s (8 atoms, 686 k-points, spin-polarised) on 4 vCPUs (AMD EPYC), summing to 93 s.", "r²SCAN single point, 5 runs (16 atoms, spin-polarised): from 10 s (6×6×6 k-mesh, light settings) to 19 s (216 k-points, light settings) on 16 vCPUs (AMD EPYC), summing to 72 s.", "r²SCAN relaxation, 2 runs (spin-polarised, 5 steps): 9 s (8 atoms, 250 k-points) and 13 s (16 atoms, 5×5×5 k-mesh) on 16 vCPUs (AMD EPYC).", "r²SCAN single point with band energies (16 atoms, 7×7×7 k-mesh, bands at 54 k-points, spin-polarised): 19 s on 16 vCPUs (AMD EPYC).", "Together these used 37 vCPU-minutes."]}}